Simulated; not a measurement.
{"formula": "PbPtF6", "space_group": "R-3m", "property": "surface energy and band edges", "of": {"face": "(1 1 -2 0)", "termination": "2 F, with PbPtF2 at 1.30 Å beneath it as cut"}, "method": {"name": "r²SCAN on a slab, with HSE06 for the band edges that are marked so", "program": "dft", "known_error": "In our tests on ten faces, ionisation energies were on average 0.4 eV off in HSE06 and 0.8 in r²SCAN, and up to 1.1 and 1.7 too low (MgO), and seven faces' affinities 0.3 and 0.4 eV off on average, and up to 0.9 and 1.2; the surface energy is untested."}, "notes": ["The band edges are the crystal's own, and leave out the face's states in the gap.", "The cut breaks 13.4 Pb–F (2.72 Å) bonds per nm², for the two new faces together.", "The slab is bare and stoichiometric. A learned potential (PET-OMat) chose its cut and starting positions, from which r²SCAN relaxed it, with its middle held. A reconstruction may have been missed.", "The remaining notes are on the crystal's structure and ground state.", "A real form can lie above another if it is made at high pressure or temperature. DFT can also misrank two forms, as r²SCAN puts rutile above anatase, and hcp Co above bcc.", "In our tests on compounds of Rh, Ir, Pd, Pt or Au with oxygen or a halogen, the gap in r²SCAN was typically 30 to 50% narrower than HSE06's, which may itself be too wide.", "With spin–orbit coupling a gap in r²SCAN is usually too narrow, so it needn't be nearer the real one than the gap without."], "caution": "Some of these results are doubtful; see the notes after them.", "structure": {"cell": {"a": 7.294, "c": 7.094}, "sites": [["Pb", "3a", 0, 0, 0], ["Pt", "3b", 0, 0, 0.5], ["F", "18h", 0.1184, 0.8816, 0.6743]], "relaxed_in": "r²SCAN", "starting_structure": "a calculated one from the Materials Project", "slab": {"atoms": 40, "thickness_A": 18.2, "surface_cell": {"a": 4.83, "b": 6.33, "gamma": 102.4}}}, "values": {"surface_energy_J_per_m2": null, "ionisation_energy_eV": 8.47, "electron_affinity_eV": 6.04, "ionisation_energy_hse06_eV": 9.48, "electron_affinity_hse06_eV": 5.63, "gap_at_face_eV": 2.06, "filled_surface_states_above_valence_top_eV": 0.37, "tensile_surface_stress_averaged_over_directions_N_per_m": 0.8, "outer_atoms_move_out_from_slab_middle_A": {"F": 0.02}}, "ground_state": {"method": "r²SCAN", "program": "dft", "energy_above_hull_meV_per_atom": 9, "magnetic_order": "none"}, "notes_on_the_results": {"notes": ["Relaxed in a learned potential, the crystal would itself distort in this face's cell. That may have lowered the surface energy by up to 0.03 J/m², so it isn't given as a value. The slab's free planes may have distorted too, so its other values are less sure.", "The values leave out spin–orbit coupling, which takes the crystal's gap from 2.43 to 2.12 eV, and can move both band edges.", "The remaining notes are on the crystal's structure and ground state.", "The crystal lies 9 meV per atom above another structure of this formula, one from our own calculations in space group R-3."]}, "run_times": {"this_property": ["The learned potential PET-OMat, first guess at the structure, which DFT may not use (8 atoms): 12 s on 4 vCPUs (Intel Xeon).", "The learned potential PET-OMat, screening and relaxations of candidate slabs, 3 runs (at most 128 atoms): from 90 s (1 face) to 6.3 min (13 faces) on 16 vCPUs (AMD EPYC), summing to 9.3 min.", "r²SCAN relaxation in a fixed cell, 6 runs (cell with vacuum): from 13 s (24 atoms, 12 k-points, 5 steps) to 54 s (64 atoms, 9 k-points, 7 steps) on 16 vCPUs (Intel Xeon), summing to 3.6 min.", "r²SCAN single point, 8 runs: from 8 s (8 atoms, 108 k-points) to 44 s (40 atoms, 4 k-points, cell with vacuum) on 4 vCPUs (Intel Xeon), summing to 3.1 min.", "r²SCAN single point, 4 runs (cell with vacuum): from 21 s (40 atoms, 9 k-points) to 39 s (48 atoms, 15 k-points) on 16 vCPUs (Intel Xeon), summing to 2.0 min.", "r²SCAN single point with band energies, 3 runs (cell with vacuum): from 38 s (48 atoms, 15 k-points, bands at 22 k-points) to 50 s (64 atoms, 9 k-points, bands at 16 k-points) on 16 vCPUs (Intel Xeon), summing to 2.2 min.", "r²SCAN single point with band energies, 2 runs (8 atoms, bands at 1 k-point): 8 s (5×5×5 k-mesh) and 8 s (80 k-points) on 4 vCPUs (Intel Xeon).", "HSE06 single point with band energies (8 atoms, 5×5×5 k-mesh, bands at 3 k-points): 13 s on 16 vCPUs (AMD EPYC).", "HSE06 single point, 3 runs (cell with vacuum): from 22 s (24 atoms, 6 k-points) to 90 s (40 atoms, 4 k-points) on 16 vCPUs (Intel Xeon), summing to 2.7 min.", "Together these used 5.6 vCPU-hours.", "These runs were for 3 cuts of its faces together."]}}